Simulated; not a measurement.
{"title": "Pd dissolved in Os", "series": ["Guests in Os, on the host's site", "Pd in elemental metals, on the host's site"], "method": "Plane-wave PAW DFT in our DFT code, in a neutral periodic cell of the ideal crystal, of fixed size, at 0 K, with no zero-point energy or spin–orbit coupling. The learned potential PET-OMat-S 1.0 proposed starting structures, and gives none of the values. r²SCAN relaxed them with quicker settings: a 3×3×2 k-mesh, a smearing of 0.2 eV, coarser grids, larger cores for a host's late metals, and plane waves that fade out around 390 eV. r²SCAN's energies are single points at those structures, on a 6×6×5 mesh (interpolated from a coarser one) with that cutoff at 570 eV and a search for lower electronic and magnetic states, and are extrapolated from a smearing of 0.1 eV to none. PBEsol, RPBE and optB86b-vdW gave single points on the coarse mesh, with spin only where r²SCAN has moments and with those structures stretched to each one's own lattice, and take r²SCAN's correction for the mesh.", "definitions": "A solution energy is that of putting one guest atom in the crystal, and is positive where that costs energy. The guest comes from face-centred cubic Pd. A removed host atom joins the host. A relaxation volume is by how much the defect would swell the crystal at a fixed shape (which the bulk modulus also assumes), from the cell's pressure. The strain energy is roughly what that swelling would take off the solution energy, and hasn't been taken off. A route's highest saddle includes the making of any vacancy, and so is its activation energy in equilibrium, along its easiest direction. Routes and sites that aren't listed aren't compared, and may be lower.", "known_errors": "These solution energies haven't been checked against measurements. In metals, solutes' activation energies by vacancies were on average 6% off the measured ones, and their differences 74%. That misses our mark for the differences. In tests, a final mesh 1.6 times as dense moved 9 solution energies by 0.03 eV on average (0.9% of their size, and 0.06 eV at most). Cells of twice the size moved 15 solution energies by 0.05 eV on average (1.4% of their size, and 0.19 eV at most). VASP in our DFT code's place moved 9 solution energies by 0.01 eV on average (0.3% of their size, and 0.03 eV at most).", "host": {"name": "Os", "structure": "hexagonal close-packed", "space_group": "P6_3/mmc (194)", "r²SCAN lattice constants, Å": [2.738, 2.738, 4.318], "r²SCAN bulk modulus, GPa": 427, "supercell": "96 sites, at least 10.95 Å from their images"}, "sites": {"on the Os site": {"solution energy, eV": {"r²SCAN": 1.04, "PBEsol": 0.9, "RPBE": 0.98, "optB86b-vdW": 0.92}, "agreement": "r²SCAN, PBEsol, RPBE and optB86b-vdW put it from 0.90 to 1.04 eV, a spread of 13% of r²SCAN's value.", "in r²SCAN": {"guest's nearest atoms' distances, Å": {"Os": [2.7, 2.7, 2.7, 2.7, 2.7, 2.7, 2.76, 2.76, 2.76, 2.76, 2.76, 2.76]}, "guest's Bader charge, e": -0.18, "guest's Bader volume, Å³": 13.2, "guest's moment, μB": 0.0, "relaxation volume, Å³": 0.6, "those distances in the perfect crystal, Å": {"Os": [2.68, 2.68, 2.68, 2.68, 2.68, 2.68, 2.74, 2.74, 2.74, 2.74, 2.74, 2.74]}, "guest's distance from the site, Å": 0.0, "largest move of a host atom, Å": 0.03, "strain energy of the fixed cell, eV": 0.0, "atoms around the guest (x y z from it, Å)": "Os -1.37 -0.79 -2.18; Os 1.37 -0.79 -2.19; Os 1.37 -0.79 2.19; Os 0.00 1.59 2.19; Os -1.37 -0.79 2.19; Os 0.00 1.59 -2.19; Os 2.76 -0.01 0.00; Os 1.38 -2.38 0.00; Os -1.38 -2.38 0.00; Os -2.76 -0.01 0.00; Os -1.37 2.39 0.00; Os 1.37 2.39 0.00"}}}, "compared": {"each route's highest saddle over the guest on its lowest site, eV": {"by vacancies": {"r²SCAN": 6.07, "PBEsol": 6.35, "RPBE": 5.67, "optB86b-vdW": 6.01}}}, "run_times": ["r²SCAN relaxation of the perfect supercell, in our DFT code (96 atoms): 90 s on 16 vCPUs (AMD EPYC).", "r²SCAN single points at the full cutoff, on the fine mesh with a search for lower electronic states, and on the coarse mesh, in our DFT code (96 atoms): 1,762 s on 16 vCPUs (AMD EPYC).", "single points in PBEsol, RPBE, optB86b-vdW, in our DFT code (96 atoms): 238 s on 8 vCPUs (AMD EPYC).", "relaxations of a reference crystal or molecule in each functional, in our DFT code, 4 runs (1 to 2 atoms): 6 to 20 s each on 8 vCPUs (AMD EPYC, Intel Xeon 6975P-C).", "a search for single sites' forms with the learned potential PET-OMat-S 1.0, which only proposes structures (96 atoms): 42 s on 4 vCPUs (AMD EPYC).", "r²SCAN relaxations of one site, in our DFT code (96 atoms): 150 s on 8 vCPUs (AMD EPYC 9755).", "r²SCAN single points at the full cutoff, on the fine mesh with a search for lower electronic states, and on the coarse mesh, in our DFT code (96 atoms): 69 s on one H100.", "single points in PBEsol, RPBE, optB86b-vdW, in our DFT code (96 atoms): 14 s on one H100."]}